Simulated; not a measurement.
{"formula": "CuVO3", "space_group": "R-3", "property": "point defect", "of": {"defect": "Cu on V's site"}, "method": {"name": "DD-RSH-CAM supercell at one k-point, with the atoms held where r²SCAN left them after a search in PBEsol, and corrected for its size", "program": "VASP 6.6.1, with our DFT code for the band gap and the permittivities, and pydefect 0.10.1 for the correction", "known_error": "This sort of defect wasn't checked systematically, but donors' levels deeper than 0.1 eV were 0.4 eV from measured ones on average, and anion vacancies' 0.2 eV."}, "notes": ["Charges from +2 to −4 were calculated, in a supercell of 80 atoms whose images lie 9.9 Å apart. There, at one mean-value k-point, away from Γ, VASP relaxed 27 defect structures with PBEsol, and then, with r²SCAN, the best at each charge that the defect held. A relaxation stops, often at its first step in the second functional, once it is predicted to gain under 4 meV more in the first or 8 meV in the second, and that gain is counted. One that runs out of steps may have up to 50 meV left. The size correction (after Kumagai and Oba) uses a static permittivity of 17 to 46 by axis.", "The remaining notes are on the crystal's structure and ground state.", "r²SCAN puts Cu's and Ag's filled d levels too high, so such a compound's gap is typically 0.8 to 1.5 eV too narrow, and can close."], "caution": "Some of these results are doubtful; see the notes after them.", "structure": {"cell": {"a": 4.929, "c": 14.059}, "sites": [["Cu", "6c", 0, 0, 0.1415], ["V", "6c", 0, 0, 0.3552], ["O", "18f", 0.0078, 0.37, 0.9237]], "relaxed_in": "r²SCAN", "starting_structure": "a calculated one from the Materials Project"}, "values": {"stable_charges": null, "transition_levels": null}, "ground_state": {"method": "r²SCAN", "program": "our DFT code", "energy_above_hull_meV_per_atom": 0, "magnetic_order": "none"}, "notes_on_the_results": {"notes": ["VASP then ran DD-RSH-CAM on six of the defect's structures and on the perfect cell, with the atoms held. Those are the states that were stable in r²SCAN or might become so, and the hybrid hasn't tested any other charge. The valence-band top is the perfect cell's highest level, moved by r²SCAN's step from its k-point to the true top, and the gap of 1.7 eV is DD-RSH-CAM's by our DFT code. DD-RSH-CAM's share of exact exchange falls from 100% at short range to 6% at long range, which is the inverse of the crystal's electronic permittivity, and is half way between at 0.3 Å. Where a band edge is made of d levels whose shell isn't full, DD-RSH-CAM's gap can be far too wide: by 1 to 3 eV in the monoxides from MnO to NiO (Liu et al., 2020, J. Phys.: Condens. Matter 32, 015502). In our tests it is 0.7 eV too wide in TiO₂, whose shell is empty, and in LiCoO₂, whose cobalt has no moment, it is 6.5 eV where HSE06 gives 4.2. In our tests DD-RSH-CAM gives Cu₂O its measured gap, but makes those of CuCl, CuBr and CuI 0.5 to 0.8 eV too wide.", "Its levels in DD-RSH-CAM aren't settled, since not every run finished soundly.", "Counting from the valence-band top, the study from r²SCAN's energies, in HSE06's gap of 1.5 eV, has (0/−1) not settled; (−1/−2) at 0.14 eV; (−2/−3) at 0.99 eV; (−3/−4) at 1.24 eV. That puts (−1/−2) 1.31 eV, (−2/−3) 0.46 eV and (−3/−4) 0.21 eV below HSE06's conduction-band bottom.", "These further numbers aren't settled. DD-RSH-CAM has only a state at a charge of −4, and so no level."]}, "run_times": {"this_property": ["Our DFT code, r²SCAN DFPT permittivity and Born charges with their ground state (10 atoms, 432 k-points, further k-points of its own for the field's response): 12 s on 16 vCPUs (AMD EPYC).", "Our DFT code, RPA@r²SCAN dielectric matrix at one q-point with its ground state (10 atoms, 9 k-points, 885 empty bands, 150 eV screening cutoff): 16 s on 4 vCPUs (AMD EPYC).", "Our DFT code, DD-RSH-CAM single point (10 atoms, 196 k-points): 51 s on 16 vCPUs (AMD EPYC).", "Our DFT code, DD-RSH-CAM's screened stand-in single point with band energies (10 atoms, 196 k-points, bands at 6 k-points): 1.9 min on 16 vCPUs (AMD EPYC).", "Our DFT code, r²SCAN single point (10 atoms, 98 k-points): 5 s on 4 vCPUs (AMD EPYC).", "Our DFT code, HSE06 single point with band energies (10 atoms, 196 k-points, bands at 6 k-points): 85 s on 16 vCPUs (AMD EPYC).", "Our DFT code, r²SCAN single point with band energies (10 atoms, 200 k-points, bands at 4 k-points): 5 s on 4 vCPUs (AMD EPYC).", "Our DFT code, r²SCAN DFPT Γ-point phonons, permittivity and Born charges with their ground state (10 atoms, 432 k-points, further k-points of its own for the field's response): 3.4 min on 4 vCPUs (Intel Xeon Platinum 8259CL).", "pydefect, finite-size charge corrections, 30 runs: 2 to 4 s each on 4 vCPUs, summing to 84 s.", "Its runs, timed or not, include those on the perfect crystal, and the semilocal search for the defect's structures."]}}